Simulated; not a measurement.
{"formula": "YSc2Al", "space_group": "Immm", "property": "electric field gradients and quadrupole couplings", "method": {"name": "r²SCAN", "program": "dft", "known_error": "In our tests on 74 crystals, 83 quadrupole couplings of various elements lay typically 10% from the measured ones, and within 25% four times in five, though small ones can be far off."}, "notes": ["The gradients are for atoms at rest. Vzz is the tensor's principal value of largest size. A coupling is the size of eQVzz/h, for the isotope's tabulated quadrupole moment Q (Stone, IAEA, INDC(NDS)-0833, 2021)."], "caution": "Some of these results are doubtful; see the notes after them.", "structure": {"cell": {"a": 3.531, "b": 5.135, "c": 10.733}, "sites": [["Y", "2a", 0, 0, 0], ["Sc", "4j", 0.5, 0, 0.2817], ["Al", "2c", 0.5, 0.5, 0]], "relaxed_in": "r²SCAN", "starting_structure": "a calculated one from the Alexandria database"}, "values": {"sites": {"Y": {"Vzz_1e21_V_per_m2": 4.56, "asymmetry": 0.67}, "Sc": {"Vzz_1e21_V_per_m2": 2.01, "asymmetry": 0.4, "isotope": "45Sc", "quadrupole_coupling_size_MHz": 10.7, "highest_NQR_line_MHz": 2.25}, "Al": {"Vzz_1e21_V_per_m2": -0.45, "asymmetry": 0.65, "Vzz_axis": "along b", "isotope": "27Al", "quadrupole_coupling_size_MHz": 1.59, "highest_NQR_line_MHz": 0.447}}}, "ground_state": {"method": "r²SCAN", "program": "dft", "energy_above_hull_meV_per_atom": 47, "magnetic_order": "none"}, "notes_on_the_results": {"notes": ["By Löwdin's projections, Al's p orbital along the axis of Vzz holds 0.94 electrons, and the two across it 0.87 each on average. These counts move charge from anions to cations, so they compare only between sites with like neighbours, and to about 0.03 electron. In our tests an imbalance of under 0.2 electron followed the gradient poorly.", "At Y and Sc, a coarser mesh of k-points may change the gradient by up to a quarter, or by 0.04 × 10²¹ V/m² where it is small."]}, "run_times": {"this_property": ["r²SCAN single point with electric field gradients, 2 runs (4 atoms): 9 s (4,096 k-points) and 21 s (11,664 k-points) on 16 vCPUs (AMD EPYC).", "r²SCAN single point (4 atoms, 2,560 k-points): 27 s on 4 vCPUs (AMD EPYC).", "Together these used 9.8 vCPU-minutes."]}}